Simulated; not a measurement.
{"formula": "HfGaGe", "space_group": "Cmcm", "property": "Bader charges", "method": {"name": "r²SCAN, with Bader's analysis of the density", "program": "our DFT code", "known_error": "In our tests on over 100 crystals, our DFT code's and VASP's mean charges of an element differed by 0.01 e in the median, and by about 0.3 e at most, in perchlorates, where our DFT code's match a calculation with all the electrons."}, "notes": ["A Bader charge is not an oxidation state: in a salt it's usually smaller, and in an alloy it also counts how the atoms share the space.", "Our own script averages the atoms' charges, and gives any maximum of the density on a bond between two like atoms of a non-metal or metalloid to those atoms.", "Electrons between the atoms, as in an electride, count as an atom's unless the density has a maximum there.", "The values leave out spin–orbit coupling."], "values": {"mean_charges_e": {"Hf": 1.4, "Ga": -0.39, "Ge": -1.02}, "mean_basin_volumes_Å3": {"Hf": 14.6, "Ga": 18.1, "Ge": 20.2}}, "structure": {"cell": {"a": 3.807, "b": 14.707, "c": 3.783}, "sites": [["Hf", "4c", 0, 0.0968, 0.25], ["Ga", "4c", 0, 0.7518, 0.25], ["Ge", "4c", 0, 0.4329, 0.25]], "relaxed_in": "r²SCAN", "starting_structure": "a calculated one from the Alexandria database"}, "ground_state": {"method": "r²SCAN", "program": "our DFT code", "energy_above_hull_meV_per_atom": 19, "magnetic_order": "none"}, "run_times": {"this_property": ["Our DFT code, r²SCAN single point with Bader charges (6 atoms, 880 k-points): 33 s on 4 vCPUs (AMD EPYC)."]}}